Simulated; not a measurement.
{"formula": "Sr6N3Br2F", "space_group": "P-3m1", "property": "relaxed structure and formation energy", "method": {"name": "r²SCAN", "program": "dft", "known_error": "On compounds other than oxides and halides in our tests, it missed measured formation enthalpies by 0.06 eV per atom and volumes by 1.6% on average. Its competing phases and elements may have used any of our builds. Put on one zero, their energies agreed within 0.13 meV per atom in nine of ten, but about one magnetic run in fifty ended in another state."}, "notes": ["A learned potential took the relaxation's first steps, and DFT finished it. No distortion of lower symmetry was looked for, except any that an order of spins or orbitals brings, so the crystal may be unstable against one.", "The hull is built from a list of measured and predicted phases of these elements, in the same method. Most of those were relaxed by a learned potential and then loosely by DFT, which in a few left the potential's cell as it was.", "A label such as Sr1 counts that element's sites, in the structure's order.", "Our list of phases has no other structure of this formula, so none was compared.", "The gap in r²SCAN is typically 20 to 30% too narrow, by our tests."], "values": {"formation_energy_eV_per_atom": -1.697, "energy_above_hull_meV_per_atom": 6, "cohesive_energy_eV_per_atom": 4.09, "band_gap_eV": 2.1, "gap_is_direct": false, "least_direct_gap_eV": 2.27, "density_g_per_cm3": 4.58, "volume_Å3_per_atom": 22.55, "magnetic_order": "none", "dimensions_of_bonding": 3, "is_polar": false, "nearest_neighbours_Å": {"Sr–N": 2.61, "Sr–F": 2.78, "Sr–Br": 3.25}, "neighbours": {"Sr1 and Sr2": "3 N at 2.61 Å and 3 Br at 3.25 Å [SrN₃Br₃ octahedron, angles 73 to 96°]", "Sr3": "3 N at 2.61 Å and 3 F at 2.78 Å [SrN₃F₃ octahedron, angles 88 to 96°]", "N1 and N2": "6 Sr at 2.61 Å", "Br": "6 Sr at 3.25 Å", "F": "6 Sr at 2.78 Å"}, "shortest_distances_of_other_pairs_Å": {"Sr–Sr": 3.5}, "lowest_mixture_of_other_formulas": [{"formula": "Sr2NBr", "space_group": "R-3m", "share_of_atoms": 0.667, "formation_energy_eV_per_atom": -1.519, "structure_is_from": "the Materials Project"}, {"formula": "Sr2NF", "space_group": "R-3m", "share_of_atoms": 0.333, "formation_energy_eV_per_atom": -2.072, "structure_is_by_analogy": true}], "energy_above_that_mixture_meV_per_atom": 6}, "structure": {"cell": {"a": 3.881, "c": 20.74}, "sites": [["Sr", "2c", 0, 0, 0.2913], ["Sr", "2d", "1/3", "2/3", 0.0647], ["Sr", "2d", "1/3", "2/3", 0.5793], ["N", "1a", 0, 0, 0], ["N", "2d", "1/3", "2/3", 0.3559], ["Br", "2d", "1/3", "2/3", 0.822], ["F", "1b", 0, 0, 0.5]], "relaxed_in": "r²SCAN", "before_relaxation": {"source": "a calculated one, made by putting other elements into a structure from the Materials Project or the Crystallography Open Database and relaxing it with the learned potential PET-OMat", "space_group": "P-3m1", "cell": {"a": 3.904, "c": 21.025}, "sites": [["Sr", "2c", 0, 0, 0.2906], ["Sr", "2d", "1/3", "2/3", 0.0643], ["Sr", "2d", "1/3", "2/3", 0.5811], ["N", "1a", 0, 0, 0], ["N", "2d", "1/3", "2/3", 0.3547], ["Br", "2d", "1/3", "2/3", 0.8229], ["F", "1b", 0, 0, 0.5]]}}, "notes_on_the_results": {"notes": ["Through their 3 N and 3 Br, Sr1 and Sr2 each share edges with 12 Sr, and corners with 6 Sr (Sr–N/Br–Sr 180°). Through its 3 N and 3 F, Sr3 shares edges with 12 Sr, and corners with 6 Sr (Sr–N/F–Sr 180°).", "The formation energy is relative to fcc Sr (ferromagnetic in r²SCAN, unlike the real metal; the moments lower that metal by about 8 meV per Sr atom), N₂ molecules, solid Br₂ and F₂ molecules.", "No moments survive from a start with parallel spins.", "The band gap is indirect, from M to Γ. The least direct gap lies at Γ."]}, "run_times": {"relaxation_and_ground_state": ["The learned potential PET-MAD, first guess at the structure, which DFT may not use (12 atoms): 14 s on 4 vCPUs (AMD EPYC).", "r²SCAN single point, 2 runs (12 atoms): 18 s (36 k-points, spin-polarised) and 26 s (200 k-points) on 4 vCPUs (Intel Xeon).", "r²SCAN relaxation (12 atoms, 36 k-points, 5 steps): 21 s on 4 vCPUs (Intel Xeon).", "r²SCAN single point with band energies, 2 runs (12 atoms, 36 k-points, bands at 42 k-points): 30 to 33 s each on 4 vCPUs (Intel Xeon).", "Together these used 9.5 vCPU-minutes."]}}